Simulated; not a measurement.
{"formula": "AgCuAl2Te4", "space_group": "I-42m", "property": "point defect", "of": {"defect": "Ag on Cu's site"}, "method": {"name": "r²SCAN+rVV10 supercell at one k-point, searched from several starting structures in PBEsol, corrected for its size, and set against HSE06's band edges", "program": "VASP 6.6.1, with our DFT code for the band edges and the permittivity, and pydefect 0.10.1 for the correction"}, "notes": ["Charges from +2 to −2 were calculated, in a supercell of 48 atoms whose images lie 11.4 Å apart. There, at one mean-value k-point, away from Γ, VASP relaxed 14 defect structures with PBEsol, and then, with r²SCAN+rVV10, the best at each charge that the defect held. A relaxation stops, often at its first step in the second functional, once it is predicted to gain under 4 meV more in the first or 8 meV in the second, and that gain is counted. One that runs out of steps may have up to 50 meV left. The size correction (after Kumagai and Oba) uses a static permittivity of 9.5 to 10.0 by axis.", "Where Ag has a partly filled d or f shell, its levels are less sure, since r²SCAN misplaces such a shell.", "An electron that might trap itself beside it wasn't sought. Only the nearest neighbours are listed, so longer bonds may be left out.", "The remaining notes are on the crystal's structure and ground state.", "r²SCAN+rVV10 puts Cu's and Ag's filled d levels too high, so such a compound's gap is typically 0.6 to 1.1 eV too narrow, and can close.", "With spin–orbit coupling a gap in r²SCAN+rVV10 is usually too narrow, so it needn't be nearer the real one than the gap without."], "structure": {"cell": {"a": 6.072, "c": 12.382}, "sites": [["Ag", "2a", 0, 0, 0], ["Cu", "2b", 0, 0, 0.5], ["Al", "4d", 0, 0.5, 0.25], ["Te", "8i", 0.2368, 0.2368, 0.3747]], "relaxed_in": "r²SCAN+rVV10", "starting_structure": "a calculated one from the Alexandria database"}, "values": {"host_band_gap_eV": 1.49, "stable_charges": [0], "transition_levels": [], "formation_energy_with_fermi_level_at_valence_band_top_eV": {"0": 0.17}, "formation_energy_with_fermi_level_in_mid_gap_eV": 0.17, "growth_for_these_energies": {"favours_the_defect": "most", "chemical_potentials_from_elements_at_0_K_eV": {"Ag": 0.0, "Cu": 0.0}, "in_equilibrium_with": ["the phases into which the crystal would decompose, in its place", "solid AgAlTe₂ from the Materials Project", "solid CuAlTe₂ from the Materials Project"]}}, "ground_state": {"method": "r²SCAN+rVV10", "program": "our DFT code", "energy_above_hull_meV_per_atom": 22, "magnetic_order": "none"}, "notes_on_the_results": {"notes": ["Aligned by the mean electrostatic potential, HSE06's valence-band top lies 0.41 eV below r²SCAN+rVV10's, and its conduction-band bottom 0.06 eV above r²SCAN+rVV10's, whose gap is 1.02 eV with the supercell's settings. These values leave out spin–orbit coupling, which narrows the ground state's gap by 0.17 eV. Unless it is said below, a deep level stays put while those edges move, so its depth changes by that edge's shift.", "The defect is neutral at every Fermi level, with no level in the gap.", "At a charge of 0, it has 4 Te at 2.71 Å, where Cu had 4 Te at 2.56 Å.", "These energies put the crystal 22 meV per atom above its competing phases of other formulas, which is within the functional's error, so it is taken as level with them, which narrows the chemical potentials' range or fixes them."], "on_the_method": {"known_error": "This sort of defect wasn't checked systematically, but donors' levels deeper than 0.1 eV were 0.4 eV from measured ones on average, and anion vacancies' 0.6 eV; formation energies were 0.5 eV off for Schottky and Frenkel pairs, nearly all in halides, and a like calculation of neutral oxygen vacancies was 0.8 eV off."}}, "run_times": {"this_property": ["Our DFT code, r²SCAN single point, 2 runs (8 atoms): 7 s (36 k-points) and 14 s (200 k-points) on 4 vCPUs (AMD EPYC).", "Our DFT code, r²SCAN single point with band energies, 2 runs (8 atoms, 36 k-points): 10 s (bands at 14 k-points) and 15 s (bands at 49 k-points) on 4 vCPUs (AMD EPYC).", "Our DFT code, HSE06 single point with band energies (8 atoms, 75 k-points, bands at 3 k-points): 83 s on 16 vCPUs (AMD EPYC).", "Our DFT code, r²SCAN single point with band energies (8 atoms, 75 k-points, bands at 4 k-points): 8 s on 4 vCPUs (AMD EPYC).", "Our DFT code, r²SCAN DFPT Γ-point phonons, permittivity and Born charges with their ground state (8 atoms, 5×5×5 k-mesh, 9×9×9 k-mesh for the density and further k-points of its own for the field's response): 2.0 min on 16 vCPUs (AMD EPYC).", "pydefect, finite-size charge corrections, 11 runs: 2 s each on 4 vCPUs (AMD EPYC), summing to 22 s.", "Its runs, timed or not, include those on the perfect crystal, and any on an element, but not those behind its hull of competing phases."]}}